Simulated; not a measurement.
{"formula": "Zr2PdZn", "space_group": "I4/mmm", "property": "plasma frequency and Fermi velocity", "method": {"name": "r²SCAN", "program": "The DFT code and BoltzTraP2 26.3.1", "known_error": "In our tests on 28 metals, its plasma frequencies missed the measured ones by 13% in the median and were mostly too high, most of all in the magnets Fe and FeSn, at 1.7 and 2.6 times the measured."}, "notes": ["BoltzTraP2 interpolated the bands from 625 irreducible k-points. The sums over the Fermi surface are at 300 K, without spin–orbit coupling. The plasma frequency is Drude's, unscreened. All electrons are taken to have one mean free path λ, which isn't calculated. Correlations that make electrons heavier are left out."], "values": {"plasma_frequency_eV": 5.89, "rms_fermi_velocity_1e5_m_per_s": 4.85, "resistivity_times_mean_free_path_1e-16_ohm_m2": 7.45, "lowest_plasma_frequency_eV": 5.54, "highest_plasma_frequency_eV": 6.06, "resistivity_times_mean_free_path_along_best_axis_1e-16_ohm_m2": 6.77, "resistivity_times_mean_free_path_along_worst_axis_1e-16_ohm_m2": 9.34}, "structure": {"cell": {"a": 4.266, "c": 8.028}, "sites": [["Zr", "4d", 0, 0.5, 0.25], ["Pd", "2a", 0, 0, 0], ["Zn", "2b", 0, 0, 0.5]], "relaxed_in": "r²SCAN", "starting_structure": "a calculated one from the Open Quantum Materials Database"}, "ground_state": {"method": "r²SCAN", "program": "dft", "energy_above_hull_meV_per_atom": 109, "magnetic_order": "none"}, "notes_on_the_results": {"notes": ["The plasma frequency is 6.06 eV in the ab plane and 5.54 along c, with a root mean square of 5.89. On their own k-mesh, these sums have 1.03 states per eV and atom at the Fermi level.", "The resistivity times λ is 6.77 × 10⁻¹⁶ Ω m² in the ab plane and 9.34 along c, with a harmonic mean of 7.45."]}, "run_times": {"this_property": ["r²SCAN single point with band energies, 5 runs (4 atoms, 600 k-points): from 9 s (bands at 100 k-points) to 19 s (bands at 625 k-points) on 4 vCPUs (Intel Xeon), summing to 72 s.", "BoltzTraP2, band interpolation and Boltzmann transport, 3 runs (4 atoms, 5 bands): from 7 s (100 irreducible k-points) to 8 s (625 irreducible k-points) on 4 vCPUs (AMD EPYC), summing to 22 s.", "Together these used 6.3 vCPU-minutes."]}}